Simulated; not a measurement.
{"formula": "FeGe(OH)6", "space_group": "P-1", "property": "relaxed structure and ground state", "method": {"name": "LDA", "program": "dft", "in_general": "The crystal is relaxed with density functional theory in a plane-wave PAW code, using LDA, the local density approximation, with spin. DFT starts from a learned potential's guess (PET-MAD or PET-OMat) where that lies near the starting structure, and from the starting structure too where the guess goes far. A few collinear magnetic orders are tried wherever a moment survives, and the relaxation keeps the starting symmetry unless such an order lowers it. All this is at 0 K, for perfectly ordered crystals, without zero-point energy, spin–orbit coupling, a Hubbard U or long-range dispersion forces.", "caveats": ["The ground state's runs didn't search the filling of the open d or f shell, so a state of lower energy, perhaps with a gap, may have been missed.", "Its PAW files were made for PBE, and in tests two programs' LDA formation energies typically differed by 0.01 eV per atom, and by 0.02 in oxides.", "The real crystal is in P4₂/n, with its H disordered. This is an ordered model of it."]}, "structure": {"cell": {"a": 7.264, "b": 7.335, "c": 7.343, "alpha": 90.08, "beta": 90.08, "gamma": 90.2}, "sites": [["Fe", "1a", 0, 0, 0], ["Fe", "1e", 0.5, 0.5, 0], ["Fe", "1f", 0.5, 0, 0.5], ["Fe", "1g", 0, 0.5, 0.5], ["Ge", "1b", 0, 0, 0.5], ["Ge", "1c", 0, 0.5, 0], ["Ge", "1d", 0.5, 0, 0], ["Ge", "1h", 0.5, 0.5, 0.5], ["O", "2i", 0.065, 0.4233, 0.7645], ["O", "2i", 0.077, 0.0766, 0.7356], ["O", "2i", 0.0925, 0.7372, 0.9364], ["O", "2i", 0.0926, 0.7631, 0.5564], ["O", "2i", 0.2346, 0.0706, 0.4144], ["O", "2i", 0.2373, 0.4292, 0.0813], ["O", "2i", 0.2637, 0.0849, 0.0671], ["O", "2i", 0.2642, 0.4179, 0.4263], ["O", "2i", 0.4074, 0.558, 0.7367], ["O", "2i", 0.4085, 0.939, 0.7622], ["O", "2i", 0.424, 0.7656, 0.0767], ["O", "2i", 0.433, 0.7372, 0.4259], ["H", "2i", 0.0726, 0.2829, 0.7563], ["H", "2i", 0.1007, 0.742, 0.7993], ["H", "2i", 0.209, 0.0296, 0.7453], ["H", "2i", 0.2226, 0.7585, 0.5058], ["H", "2i", 0.2418, 0.0645, 0.2746], ["H", "2i", 0.243, 0.436, 0.2219], ["H", "2i", 0.2573, 0.2261, 0.0625], ["H", "2i", 0.2577, 0.278, 0.4337], ["H", "2i", 0.278, 0.5065, 0.7408], ["H", "2i", 0.2911, 0.7551, 0.0305], ["H", "2i", 0.3998, 0.8018, 0.7571], ["H", "2i", 0.4268, 0.7426, 0.2867]], "relaxed_in": "LDA", "starting_structure": "one from the Crystallography Open Database (Ross et al., American Mineralogist, 1988), to which we added H by geometry", "before_relaxation": {"space_group": "P1", "cell": {"a": 7.488, "b": 7.594, "c": 7.594, "alpha": 90, "beta": 90, "gamma": 90}, "sites": [["Fe", "1a", 0, 0, 0], ["Fe", "1a", 0, 0.5, 0.5], ["Fe", "1a", 0.5, 0, 0.5], ["Fe", "1a", 0.5, 0.5, 0], ["Ge", "1a", 0, 0, 0.5], ["Ge", "1a", 0, 0.5, 0], ["Ge", "1a", 0.5, 0, 0], ["Ge", "1a", 0.5, 0.5, 0.5], ["O", "1a", 0.065, 0.073, 0.268], ["O", "1a", 0.065, 0.427, 0.232], ["O", "1a", 0.083, 0.733, 0.057], ["O", "1a", 0.083, 0.767, 0.443], ["O", "1a", 0.233, 0.063, 0.579], ["O", "1a", 0.233, 0.437, 0.921], ["O", "1a", 0.267, 0.079, 0.937], ["O", "1a", 0.267, 0.421, 0.563], ["O", "1a", 0.417, 0.557, 0.267], ["O", "1a", 0.417, 0.943, 0.233], ["O", "1a", 0.435, 0.732, 0.573], ["O", "1a", 0.435, 0.768, 0.927], ["O", "1a", 0.565, 0.232, 0.073], ["O", "1a", 0.565, 0.268, 0.427], ["O", "1a", 0.583, 0.057, 0.767], ["O", "1a", 0.583, 0.443, 0.733], ["O", "1a", 0.733, 0.579, 0.437], ["O", "1a", 0.733, 0.921, 0.063], ["O", "1a", 0.767, 0.563, 0.079], ["O", "1a", 0.767, 0.937, 0.421], ["O", "1a", 0.917, 0.233, 0.557], ["O", "1a", 0.917, 0.267, 0.943], ["O", "1a", 0.935, 0.573, 0.768], ["O", "1a", 0.935, 0.927, 0.732], ["H", "1a", 0.0227, 0.1965, 0.2717], ["H", "1a", 0.098, 0.7688, 0.3135], ["H", "1a", 0.1963, 0.4359, 0.2196], ["H", "1a", 0.2124, 0.7271, 0.0308], ["H", "1a", 0.216, 0.0491, 0.7075], ["H", "1a", 0.2178, 0.462, 0.7939], ["H", "1a", 0.2824, 0.2997, 0.5176], ["H", "1a", 0.2879, 0.2068, 0.9522], ["H", "1a", 0.2896, 0.9767, 0.2244], ["H", "1a", 0.303, 0.7289, 0.5668], ["H", "1a", 0.4159, 0.6869, 0.2785], ["H", "1a", 0.4747, 0.7769, 0.803], ["H", "1a", 0.5237, 0.2194, 0.1962], ["H", "1a", 0.5886, 0.3134, 0.7201], ["H", "1a", 0.6963, 0.2832, 0.4233], ["H", "1a", 0.7091, 0.021, 0.7825], ["H", "1a", 0.7216, 0.7069, 0.4594], ["H", "1a", 0.726, 0.7974, 0.0222], ["H", "1a", 0.7762, 0.9521, 0.2918], ["H", "1a", 0.7836, 0.5463, 0.2072], ["H", "1a", 0.7914, 0.2798, 0.9815], ["H", "1a", 0.8034, 0.5682, 0.7798], ["H", "1a", 0.9015, 0.2142, 0.6851], ["H", "1a", 0.9726, 0.8023, 0.7243]]}}, "values": {"volume_Å3_per_atom": 6.99, "density_g_per_cm3": 3.91, "formation_energy_eV_per_atom": -1.4, "band_gap_eV": 0.0, "magnetic_order": "ferromagnetic", "net_spin_moment_μB_per_formula_unit": 4.0, "largest_atomic_spin_moment_μB": 3.35}, "notes_on_the_results": {"notes": ["Relaxed FeGe(OH)₆: space group P-1, 56 atoms in the primitive cell, 6.99 Å³ per atom, 3.91 g/cm³", "The crystal began in space group P1 with 56 atoms in the primitive cell, and ended within 0.03 Å of this higher symmetry.", "Neighbours: Fe1, Fe2, Fe3 and Fe4 have 6 O at 2.06 to 2.10 Å [FeO₆ octahedron, angles 84 to 96°]. Ge1, Ge2, Ge3 and Ge4 have 6 O at 1.88 to 1.92 Å [GeO₆ octahedron]. O1, O2, O3, O4, O5, O6, O7, O8, O9, O10, O11 and O12 have 1 H at 1.01 to 1.04 Å, 1 Ge at 1.88 to 1.92 Å and 1 Fe at 2.06 to 2.10 Å (Ge–O–Fe 132 to 137°). H1, H3, H4, H5, H6, H7, H8, H9, H10 and H12 have 1 O at 1.01 to 1.04 Å, and face 1 O at 1.50 to 1.67 Å (O–H···O 171 to 177°). H2 and H11 have 1 O at 1.01 Å, and face 1 O at 1.79 to 1.80 Å (O–H···O 174°). The shortest Fe–Ge distance is 3.63 Å.", "DFT ends in this structure both from the starting structure and from a learned potential's guess.", "Formation energy: −1.400 eV per atom, from hcp Fe (space group P6_3/mmc; LDA puts this form 160 meV per atom lower than bcc Fe), Ge (space group Fd-3m), O₂ molecules and H₂ molecules.", "Magnetism: ferromagnetic, with a net moment of 4.00 μB per formula unit (μ₀M = 0.477 T). The moments within atomic spheres, whose radii are about 0.4 of each atom's shortest bond and so grow with it, are Fe4 3.35, Fe1 3.31, Fe2 3.32, Fe3 3.32 μB.", "This is the lowest state found from 36 collinear starts. On the structure relaxed from parallel spins, rougher runs with fewer k-points give the states these energies in meV per Fe, by the share of pairs that are opposed: parallel, 0; half of Fe3–Fe4 at 5.15 Å, half of Fe1–Fe2 at 5.15 Å, none of Fe2–Fe4 at 5.16 Å and half of Fe1–Fe4 at 5.19 Å, +11.4; none of Fe3–Fe4 at 5.15 Å, none of Fe1–Fe2 at 5.15 Å, half of Fe2–Fe4 at 5.16 Å and half of Fe1–Fe4 at 5.19 Å, +12.0; all of Fe3–Fe4 at 5.15 Å, all of Fe1–Fe2 at 5.15 Å, half of Fe2–Fe4 at 5.16 Å and half of Fe1–Fe4 at 5.19 Å, +18.8. An order that turns over less often, as with two layers up and two down, or unevenly, as with one spin in four, lies closer to parallel spins, at +11.0 meV per Fe with the full k-points, but isn't counted as the best other state. At least one more order whose period is longer than the shortest in its direction lies closer too, and isn't counted either. The list leaves out further states, from +12.7 up.", "Band gap (LDA): none, or under 0.05 eV. Its Fermi level lies about 0.3 eV above a gap of about 0.6 eV, with 4 electrons between them for every 56 atoms, and about 0.3 eV below a gap of about 0.6 eV, with 8 holes between them for every 56 atoms. The density of states at the Fermi level, averaged over about 0.1 eV, is 0.56 per eV per atom. Its spin polarisation is 100%, in favour of the minority spin. It is a half-metal: the majority spin has a gap of 1.87 eV, with the Fermi level 0.99 eV above the gap's lower edge."]}, "run_times": {"this_calculation": ["The learned potential PET-OMat, first guess at the structure, which DFT may not use (56 atoms): 25 s on 4 vCPUs (AMD EPYC).", "LDA single point, 45 runs: from 7 s (56 atoms, 48 k-points, light settings) to 11 min (112 atoms, 128 k-points, spin-polarised) on 16 vCPUs, summing to 56 min.", "LDA relaxation, 8 runs: from 93 s (56 atoms, 96 k-points, 8 steps) to 5.8 min (112 atoms, 48 k-points, spin-polarised, 5 steps) on 16 vCPUs, summing to 27 min.", "LDA single point with band energies, 2 runs (56 atoms, 250 k-points, spin-polarised): 3.5 min (bands at 7 k-points) and 5.9 min (bands at 319 k-points) on 16 vCPUs (AMD EPYC).", "Together these used 25 vCPU-hours."]}}